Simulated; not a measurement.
{"formula": "Y3AsO7", "space_group": "Cmcm", "property": "Seebeck coefficient against doping and temperature", "of": {"carriers": "holes"}, "method": {"name": "Boltzmann equation at a constant relaxation time, on r²SCAN's bands with spin–orbit coupling", "program": "The DFT code and BoltzTraP2 26.3.1", "known_error": "In our only tests with gaps over 1 eV in r²SCAN, on three oxides and TiCoSb, whose gaps reach 2.2 eV, it fell short of all 14 measured coefficients, typically by a third."}, "notes": ["BoltzTraP2 interpolated the bands from 95 k-points that symmetry leaves distinct, and misses further points near the edges by about 1 meV.", "Each mass is that of one parabolic band with as many holes and the same conductivity or Seebeck coefficient.", "The values without an axis are for grains of all orientations side by side.", "While one sign of carrier conducts, the coefficient depends on how the relaxation time changes with energy, and not on its length. The second set of values has scattering in proportion to the density of states, which in doped crystals missed measurements by more, nearly always falling short, and sometimes had the wrong sign.", "The highest power factor is sought among the dopings of 10¹⁷ to 10²¹ per cm³ that give the coefficient the carriers' own sign, and leave the Fermi level within 0.5 eV of the gap.", "Doping only moves the Fermi level in the static crystal's bands, which is crude at 10²¹ per cm³. Phonon drag and polarons are left out, and whether the crystal can be so doped or so heated isn't calculated.", "The remaining notes are on the crystal's structure and ground state.", "The gap in r²SCAN is typically 20 to 30% too narrow, by our tests."], "values": {"net_doping_per_cm3": [1e+18, 1e+19, 1e+20, 1e+21], "seebeck_coefficient_microvolt_per_K": {"300 K": [566, 369, 183, 56], "600 K": [663, 465, 271, 107], "900 K": [725, 527, 331, 151]}, "seebeck_coefficient_with_scattering_by_density_of_states_microvolt_per_K": {"300 K": [509, 313, 133, 10], "600 K": [598, 401, 207, 37], "900 K": [656, 458, 261, 77]}, "seebeck_coefficient_by_axis_microvolt_per_K": {"a": {"300 K": [568, 370, 184, 58], "600 K": [665, 467, 273, 106], "900 K": [724, 526, 329, 147]}, "b": {"300 K": [559, 362, 175, 32], "600 K": [644, 446, 251, 79], "900 K": [704, 506, 310, 132]}, "c": {"300 K": [566, 369, 183, 66], "600 K": [672, 474, 281, 123], "900 K": [742, 544, 348, 172]}}, "conductivity_over_relaxation_time_1e18_per_ohm_m_s": {"300 K": [0.018, 0.18, 1.7, 14], "600 K": [0.015, 0.15, 1.4, 11], "900 K": [0.011, 0.11, 1.0, 8.3]}, "conductivity_over_relaxation_time_by_axis_1e18_per_ohm_m_s": {"a": {"300 K": [0.033, 0.33, 3.3, 27], "600 K": [0.028, 0.28, 2.7, 21], "900 K": [0.02, 0.2, 2.0, 16]}, "b": {"300 K": [0.0092, 0.092, 0.88, 5.7], "600 K": [0.007, 0.069, 0.66, 4.3], "900 K": [0.0045, 0.045, 0.43, 3.1]}, "c": {"300 K": [0.011, 0.11, 1.1, 9.3], "600 K": [0.0096, 0.096, 0.94, 7.7], "900 K": [0.0074, 0.073, 0.72, 6.0]}}, "fermi_level_below_the_valence_band_top_eV": {"300 K": [-0.11, -0.04, 0.03, 0.17], "600 K": [-0.27, -0.15, -0.03, 0.14], "900 K": [-0.48, -0.3, -0.12, 0.09]}, "conductivity_mass_in_electron_masses": {"300 K": [1.6, 1.6, 1.6, 2.0], "600 K": [1.9, 1.9, 1.9, 2.5], "900 K": [2.6, 2.6, 2.7, 3.4]}, "seebeck_mass_in_electron_masses": {"300 K": [1.8, 1.8, 1.8, 1.9], "600 K": [1.9, 1.9, 1.9, 1.9], "900 K": [2.0, 2.0, 2.0, 2.1]}, "highest_power_factor_over_relaxation_time_1e10_W_per_m_K2_s": {"300 K": 6.2, "600 K": 14, "900 K": 19}, "doping_at_that_power_factor_per_cm3": {"300 K": 2e+20, "600 K": 4e+20, "900 K": 7e+20}, "seebeck_coefficient_at_that_power_factor_microvolt_per_K": {"300 K": 130, "600 K": 158, "900 K": 176}, "gap_of_these_bands_eV": 3.51}, "structure": {"cell": {"a": 7.271, "b": 10.278, "c": 7.287}, "sites": [["Y", "4a", 0, 0, 0], ["Y", "8g", 0.2334, 0.2683, 0.25], ["As", "4b", 0, 0.5, 0], ["O", "4c", 0, 0.1363, 0.25], ["O", "4c", 0, 0.4428, 0.25], ["O", "4c", 0, 0.8704, 0.25], ["O", "16h", 0.183, 0.3795, 0.5289]], "relaxed_in": "r²SCAN", "starting_structure": "a guess, made by putting other elements into another crystal's structure, and relaxing or resizing it with learned potentials"}, "ground_state": {"method": "r²SCAN", "program": "dft", "energy_above_hull_meV_per_atom": 33, "magnetic_order": "none"}, "notes_on_the_results": {"notes": ["The bands have a gap of 3.51 eV, against a gap of 3.50 eV without spin–orbit coupling.", "Within 0.3 eV of their top, the valence bands have maxima at the zone-boundary point k = (0, 1, 0) (one valley), at a point near k = (0.43, 0, 0) (2 valleys, 0.26 eV lower) and at a point near k = (0.3, 0, 0.5) (2 valleys, 0.29 eV lower). Here k is in the reciprocal axes of the conventional cell. Valleys with a barrier of under 15 meV between them count as one."]}, "run_times": {"this_property": ["r²SCAN+SOC single point with band energies, 3 runs (22 atoms, 48 k-points): from 24 s (bands at 32 k-points) to 65 s (bands at 95 k-points) on 16 vCPUs (Intel Xeon), summing to 1.9 min.", "BoltzTraP2, band interpolation and Boltzmann transport (22 atoms, 13 bands, 95 irreducible k-points): 3 s on 4 vCPUs (AMD EPYC).", "BoltzTraP2, band interpolation and search for valleys (22 atoms, 13 bands, 95 irreducible k-points): 1 s on 4 vCPUs (AMD EPYC).", "Together these used 31 vCPU-minutes."]}}